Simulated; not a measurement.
{"formula": "Hf2Pt2In", "space_group": "P4/mbm", "property": "electric field gradients and quadrupole couplings", "method": {"name": "r²SCAN", "program": "dft", "known_error": "These runs use's own PAW data, which differ from the ground state's."}, "notes": ["The gradients are for atoms at rest. Vzz is the tensor's principal value of largest size. A coupling is the size of eQVzz/h, for the isotope's tabulated quadrupole moment Q (Stone, IAEA, INDC(NDS)-0833, 2021).", "Spin–orbit coupling is left out, which can move the gradients at and beside Hf, Pt and In. In our tests it moved some heavy elements' by next to nothing, and Bi's in Bi₂Se₃ by over half.", "We haven't compared a gradient at Pt with measurement, so the known error doesn't cover it."], "caution": "Some of these results are doubtful; see the notes after them.", "structure": {"cell": {"a": 7.558, "c": 3.349}, "sites": [["Hf", "4g", 0.1659, 0.6659, 0], ["Pt", "4h", 0.3689, 0.8689, 0.5], ["In", "2b", 0, 0, 0.5]], "relaxed_in": "r²SCAN", "starting_structure": "a calculated one from the Open Quantum Materials Database"}, "values": {"sites": {"Hf": {"Vzz_1e21_V_per_m2": 24.2, "asymmetry": 0.35, "isotope": "177Hf", "quadrupole_coupling_size_MHz": 1973, "highest_NQR_line_MHz": 418}, "Pt": {"Vzz_1e21_V_per_m2": 20.9, "asymmetry": 0.93, "Vzz_axis": "along c"}, "In": {"Vzz_1e21_V_per_m2": 7.31, "asymmetry": 0.0, "isotope": "115In", "quadrupole_coupling_size_MHz": 137, "highest_NQR_line_MHz": 22.8}}}, "ground_state": {"method": "r²SCAN", "program": "dft", "energy_above_hull_meV_per_atom": 13, "magnetic_order": "none"}, "notes_on_the_results": {"notes": ["By Löwdin's projections in the DFT code, Pt's d orbitals hold 8.90 electrons, and dxy + dx²−y² − (dxz + dyz)/2 − dz² is −0.02, with z along the axis of Vzz. These counts move charge from anions to cations, so they compare only between sites with like neighbours, and to about 0.03 electron. A positive imbalance makes Vzz more positive, but uneven p orbitals, which aren't counted, often outweigh it.", "The gradient at Pt is what is left of large parts that cancel.", "At Hf and In, a coarser mesh of k-points may change the gradient by up to a quarter, or by 0.04 × 10²¹ V/m² where it is small.", "Where the asymmetry is near 1, Vzz's sign and axis say little.", "The remaining notes are on the crystal's structure and ground state.", "The crystal lies 13 meV per atom above another structure of this formula, one built by analogy with a form of Hf₂Pd₂In, in space group P4_2/mnm."]}, "run_times": {"this_property": ["r²SCAN single point with electric field gradients (10 atoms, 2,106 k-points): 40 s on 4 vCPUs (AMD EPYC).", "r²SCAN single point with electric field gradients on a coarser k-mesh as a check (10 atoms, 980 k-points): 56 s on 4 vCPUs (Intel Xeon).", "r²SCAN single point (10 atoms, 450 k-points): 37 s on 4 vCPUs (AMD EPYC).", "Together these used 8.9 vCPU-minutes."]}}